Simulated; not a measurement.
{"formula": "Mg3PN", "space_group": "P4/mbm", "property": "effective masses", "method": {"name": "r²SCAN without spin–orbit coupling or phonons, as the bare bands' conductivity masses, averaged over each edge's carriers at 300 K", "program": "The DFT code and BoltzTraP2 26.3.1", "known_error": "In our tests against HSE06 with spin–orbit coupling, r²SCAN's mean masses were 8% off for the electrons of 12 semiconductors and 13% off for the holes of nine, which were mostly too light."}, "notes": ["A carrier's mass is the harmonic mean over directions.", "The distance to the next band is the least at one k-point, among the states within 0.1 eV of the edge.", "The remaining notes are on the crystal's structure and ground state.", "The gap in r²SCAN is typically 20 to 30% too narrow, by our tests."], "structure": {"cell": {"a": 5.858, "c": 4.184}, "sites": [["Mg", "2a", 0, 0, 0], ["Mg", "4h", 0.2059, 0.7059, 0.5], ["P", "2d", 0, 0.5, 0], ["N", "2b", 0, 0, 0.5]], "relaxed_in": "r²SCAN", "starting_structure": "a calculated one from the Open Quantum Materials Database"}, "values": {"electron_mass_mₑ": 0.33, "electron_masses_by_direction_mₑ": {"in the ab plane": 0.57, "along c": 0.18}, "electron_density_of_states_mass_mₑ": 0.52, "effective_density_of_conduction_states_at_300_K_per_cm3": 9.5e+18, "conduction_bottom_at": "Γ", "distance_to_the_next_conduction_band_eV": 0.0, "hole_mass_mₑ": 0.57, "hole_masses_by_direction_mₑ": {"in the ab plane": 0.46, "along c": 1.1}, "hole_density_of_states_mass_mₑ": 0.97, "effective_density_of_valence_states_at_300_K_per_cm3": 2.4e+19, "valence_top_at": "Γ", "distance_to_the_next_valence_band_eV": 0.0}, "ground_state": {"method": "r²SCAN", "program": "dft", "energy_above_hull_meV_per_atom": 0, "magnetic_order": "none"}, "notes_on_the_results": {"notes": ["Two bands meet at the valence top."]}, "run_times": {"this_property": ["r²SCAN single point with band energies, 3 runs (10 atoms, 72 k-points): from 8 s (bands at 48 k-points) to 14 s (bands at 141 k-points) on 4 vCPUs (AMD EPYC), summing to 35 s.", "r²SCAN single point with band energies, 3 runs (10 atoms, 72 k-points): from 4 s (bands at 320 k-points) to 7 s (bands at 193 k-points) on 16 vCPUs (AMD EPYC), summing to 17 s.", "BoltzTraP2, band interpolation and Boltzmann transport (10 atoms, 6 bands, 499 irreducible k-points): 19 s on 4 vCPUs (AMD EPYC).", "Together these used 8.1 vCPU-minutes."]}}